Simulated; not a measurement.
{"formula": "Hf2ZrCu6", "space_group": "P6/mmm", "property": "vacancy", "of": {"defect": "Zr vacancy", "charge": 0}, "method": {"name": "r²SCAN supercell, relaxed in a fixed cell", "program": "dft", "known_error": "In 25 pure metals the vacancy's energy was 0.3 eV from the measured one on average and up to 1.1 eV off; no alloy or metallic compound was checked, and of magnetic compounds only two oxides, whose O vacancies were 0.3 and 0.9 eV too high."}, "notes": ["It is in a supercell of 54 atoms that repeats every 9.3 Å.", "In the compound the chemical potential of Zr is at most its element's, and wherever it is lower, the vacancy costs less by as much.", "The values leave out spin–orbit coupling."], "values": {"formation_energy_with_its_atom_put_in_its_element_eV": 2.76, "the_same_with_no_atom_moved_eV": 3.18, "element_as": "ω-Zr (space group P6/mmm, lower in r²SCAN than its usual form)", "change_of_net_moment_muB": 0.0}, "structure": {"cell": {"a": 7.355, "c": 2.861}, "sites": [["Hf", "2c", "1/3", "2/3", 0], ["Zr", "1a", 0, 0, 0], ["Cu", "6k", 0.3347, 0, 0.5]], "relaxed_in": "r²SCAN", "starting_structure": "a calculated one from the Alexandria database"}, "ground_state": {"method": "r²SCAN", "program": "dft", "energy_above_hull_meV_per_atom": 39, "magnetic_order": "none"}, "notes_on_the_results": {"notes": ["Relaxing moves the nearest atoms: 12 Cu by 0.06 Å inwards on average; 2 Zr by 0.28 Å inwards.", "A learned potential (PET-OMat) gave DFT its first guess, and found no other low minimum by pushing the atoms around this vacancy."]}, "run_times": {"this_property": ["The learned potential PET-OMat, relaxations of a supercell with a vacancy (53 atoms, 1 defect position): 38 s on 16 vCPUs (AMD EPYC).", "r²SCAN relaxation in a fixed cell, 2 runs (3×3×3 k-mesh, 5 steps): 32 s (54 atoms) and 78 s (53 atoms) on 16 vCPUs (Intel Xeon).", "r²SCAN single point, 5 runs: from 23 s (53 atoms, 3×3×3 k-mesh) to 2.4 min (53 atoms, 196 k-points) on 16 vCPUs, summing to 5.9 min.", "r²SCAN single point (9 atoms, 162 k-points): 16 s on 4 vCPUs (Intel Xeon).", "Together these used 2.2 vCPU-hours.", "Its runs, timed or not, include those on the perfect crystal, but not any shared ones behind its element's energy."]}}